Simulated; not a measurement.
{"formula": "LiVO(PO4)", "space_group": "Pnma", "property": "orbital make-up of the electronic states", "method": {"name": "r²SCAN+U (U = 1 eV on V), with Löwdin's projections of the states", "program": "our DFT code", "known_error": "In our tests on eleven compounds of Cr to Ni, VASP's U, which acts on other orbitals than our DFT code's, gave the d states 1 to 9 points more of the valence edge, in one made the lowest empty state another band's, and moved the d states' centre up by up to 0.4 eV and the anion's p down by up to 0.6 in the five where those were compared, while another choice of orbitals often changes a share by 10 to 60% of itself."}, "notes": ["Our DFT code projects the states on free atoms' orbitals, made orthogonal by Löwdin's method, and our own script averages over energy, so counts and shares are approximate.", "A shell's centre is the mean energy of the middle 80% of its filled states, over all its element's atoms, and its marks are the means around their 10% and 90% points. Its count includes its share of the bonds, so a formally empty shell has one too.", "What a shell has below the lowest energy that is counted, as in the 2s bands of N, O and F, is left out, so its count can be short.", "Energies are from the valence-band top, and states are counted down to −12 eV. A shell may have gaps between its marks, so its centre is a mean and needn't be a level. Weight in a distant band can pull a mark far out, and the centre too.", "The U lowers the filled states of the shell that it acts on and raises the empty ones, so these figures depend on its size.", "The shares of the highest filled and the lowest empty state are means over any states that are degenerate with them. Those within 0.3 eV can differ, since a flatter band nearby can outweigh that state.", "The rest of the states lies in shells that aren't named, such as most elements' outer s, or in no orbital, as between the atoms. Most metals' empty p shells aren't projected on, so their neighbours' counts and shares take in part of that weight.", "The remaining notes are on the crystal's structure and ground state.", "r²SCAN+U can choose the wrong magnetic order, or give one to a crystal that really has none.", "A U can give moments to a compound with one d electron that really has none, as it does the metal SrVO₃, and VO₂, whose ions really pair."], "caution": "The crystal's structure or ground state is in some doubt; see the notes after the results.", "structure": {"cell": {"a": 7.374, "b": 6.297, "c": 7.215}, "sites": [["Li", "4a", 0, 0, 0], ["V", "4c", 0.1716, 0.25, 0.2792], ["P", "4c", 0.3744, 0.25, 0.8742], ["O", "4c", 0.0467, 0.25, 0.5097], ["O", "4c", 0.2035, 0.25, -0.0012], ["O", "4c", 0.3864, 0.25, 0.3413], ["O", "8d", 0.1286, 0.5555, 0.245]], "relaxed_in": "r²SCAN+U (U = 1 eV on V)", "starting_structure": "a calculated one from the Materials Project"}, "values": {"filled_shells": {"V 3d": {"electrons_per_atom": 3.0, "centre_eV": -3.49, "lower_mark_eV": -6.8, "upper_mark_eV": 0.0}, "P 3p": {"electrons_per_atom": 1.0, "centre_eV": -6.37, "lower_mark_eV": -7.3, "upper_mark_eV": -3.6}, "O 2p": {"electrons_per_atom": 5.0, "centre_eV": -4.01, "lower_mark_eV": -7.3, "upper_mark_eV": -1.8}}, "shares_within_0.3_eV_of_the_valence_band_top_percent": {"V 3d": 69, "O 2p": 28, "P 3p": 1, "the rest": 3}, "shares_within_0.3_eV_of_the_conduction_band_bottom_percent": {"V 3d": 74, "O 2p": 21, "P 3p": 1, "the rest": 4}, "shares_of_the_highest_filled_state_percent": {"V 3d": 69, "O 2p": 29, "P 3p": 1, "the rest": 2}, "shares_of_the_lowest_empty_state_percent": {"V 3d": 77, "O 2p": 18, "P 3p": 2, "the rest": 4}}, "ground_state": {"method": "r²SCAN+U", "program": "our DFT code", "energy_above_hull_meV_per_atom": 0, "magnetic_order": "antiferromagnetic"}, "notes_on_the_results": {"notes": ["The remaining notes are on the crystal's structure and ground state.", "The electrons with a U may settle in several states, and this is the lowest that a search found in this cell."]}, "run_times": {"this_property": ["Our DFT code, r²SCAN+U single point with density of states (32 atoms, 4×4×4 k-mesh, 576-point k-mesh for the density of states, spin-polarised): 3.3 min on 16 vCPUs (AMD EPYC)."]}}